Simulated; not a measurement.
{"formula": "Ca3In2As4", "space_group": "Pnnm", "property": "surface energy and band edges", "of": {"face": "(1 0 0)", "termination": "half a plane of Ca, with In at 0.93 Å beneath it as cut"}, "method": {"name": "r²SCAN+rVV10 on a slab, with HSE06 for the band edges that are marked so", "program": "dft", "known_error": "In our tests on ten faces, ionisation energies were on average 0.4 eV off in HSE06 and 0.8 in r²SCAN, and up to 1.1 and 1.7 too low (MgO), and seven faces' affinities 0.3 and 0.4 eV off on average, and up to 0.9 and 1.2; the surface energy is untested."}, "notes": ["The cut leaves half of one plane on each side, and a face that ends in a whole plane can have very different values.", "The cut breaks 10.1 Ca–As (2.92 to 3.37 Å) and 2.9 In–As (2.64 Å) bonds per nm², for the two new faces together.", "The slab is bare and stoichiometric. A learned potential (PET-OMat) chose its cut and starting positions, from which r²SCAN+rVV10 relaxed it, with its middle held. A reconstruction may have been missed."], "caution": "The crystal's structure or ground state is in some doubt; see the notes after the results.", "values": {"surface_energy_J_per_m2": 0.71, "ionisation_energy_eV": 3.62, "electron_affinity_eV": 2.96, "ionisation_energy_hse06_eV": 3.68, "electron_affinity_hse06_eV": 2.81, "gap_at_face_eV": 0.66, "tensile_surface_stress_averaged_over_directions_N_per_m": 0.4, "outer_atoms_move_out_from_slab_middle_A": {"Ca": -0.29}}, "structure": {"cell": {"a": 6.606, "b": 16.095, "c": 4.314}, "sites": [["Ca", "2a", 0, 0, 0], ["Ca", "4g", 0.2779, 0.1954, 0], ["In", "4g", 0.14, 0.4117, 0], ["As", "4g", 0.2289, 0.827, 0], ["As", "4g", 0.2576, 0.5708, 0]], "relaxed_in": "r²SCAN+rVV10", "starting_structure": "a calculated one from the Materials Project", "slab": {"atoms": 108, "thickness_A": 19.8, "surface_cell": {"a": 8.63, "b": 16.1, "gamma": 90.0}}}, "ground_state": {"method": "r²SCAN+rVV10", "program": "dft", "energy_above_hull_meV_per_atom": 0, "magnetic_order": "none"}, "notes_on_the_results": {"notes": ["The remaining notes are on the crystal's structure and ground state.", "Learned potentials relaxed some other structures of this formula and put them higher, and DFT didn't calculate them, so one may still be lower.", "At its size, the gap in r²SCAN+rVV10 is typically 20 to 40% too narrow, by our tests, and can be under half the real one."]}, "run_times": {"this_property": ["The learned potential PET-OMat, first guess at the structure, which DFT may not use (18 atoms): 7 s on 4 vCPUs (Intel Xeon).", "The learned potential PET-OMat, screening and relaxations of candidate slabs, 4 runs: from 32 s (at most 128 atoms, 1 face) to 7.4 min (at most 128 atoms, 13 faces) on 16 vCPUs (AMD EPYC), summing to 11 min.", "r²SCAN+rVV10 relaxation in a fixed cell, 6 runs (cell with vacuum): from 18 s (18 atoms, 24 k-points, 4 steps) to 2.3 min (108 atoms, 6 k-points, 4 steps) on 16 vCPUs (AMD EPYC), summing to 6.7 min.", "r²SCAN+rVV10 single point, 10 runs: from 11 s (18 atoms, 105 k-points) to 2.7 min (108 atoms, 8 k-points, cell with vacuum) on 16 vCPUs (AMD EPYC), summing to 7.8 min.", "r²SCAN+rVV10 single point, 2 runs (18 atoms, cell with vacuum): 24 s (12 k-points) and 46 s (35 k-points) on 4 vCPUs (AMD EPYC).", "r²SCAN+rVV10 single point with band energies, 3 runs (cell with vacuum): from 77 s (36 atoms, 35 k-points, bands at 26 k-points) to 6.1 min (108 atoms, 8 k-points, bands at 14 k-points) on 16 vCPUs (AMD EPYC), summing to 9.5 min.", "r²SCAN+rVV10 single point with band energies, 2 runs (18 atoms, bands at 1 k-point): 21 s (32 k-points) and 28 s (64 k-points) on 4 vCPUs (AMD EPYC).", "HSE06 single point with band energies (18 atoms, 32 k-points, bands at 1 k-point): 25 s on 32 vCPUs (AMD EPYC).", "HSE06 single point, 3 runs (cell with vacuum): from 42 s (18 atoms, 12 k-points) to 2.4 min (72 atoms, 2 k-points) on 16 vCPUs (AMD EPYC), summing to 5.1 min.", "Together these used 11 vCPU-hours.", "These runs were for 3 cuts of its faces together."]}}